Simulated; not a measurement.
{"formula": "CuPO4", "space_group": "C2/c", "property": "effective masses", "method": {"name": "r²SCAN without spin–orbit coupling or phonons, as the bare bands' conductivity masses, averaged over each edge's carriers at 300 K", "program": "The DFT code and BoltzTraP2 26.3.1"}, "notes": ["A carrier's mass is the harmonic mean over directions.", "The distance to the next band is the least at one k-point, among the states within 0.1 eV of the edge.", "Coordinates of k are in the reciprocal axes of the conventional cell.", "The remaining notes are on the crystal's structure and ground state.", "In our tests on oxides and fluorides of Cu or Ag that is beyond divalent, the gap in r²SCAN was typically 45 to 65% narrower than HSE06's, which may itself be too wide."], "caution": "Some of these results are doubtful; see the notes after them.", "values": {"electron_mass_mₑ": 4.2, "electron_masses_by_direction_mₑ": {"along b": 2.9, "along c": 2.9, "normal to the bc plane": 30}, "electron_density_of_states_mass_mₑ": 7.2, "effective_density_of_conduction_states_at_300_K_per_cm3": 4.9e+20, "conduction_bottom_at": "zone-boundary point k = (1, 0, 0)", "distance_to_the_next_conduction_band_eV": 0.39, "hole_mass_mₑ": 3.7, "hole_masses_by_direction_mₑ": {"at 7° from a": 2.5, "along b": 3.5, "at 7° from the normal to the ab plane": 8.2}, "hole_density_of_states_mass_mₑ": 4.0, "effective_density_of_valence_states_at_300_K_per_cm3": 2e+20, "valence_top_at": "zone-boundary point k = (1, 0, 0)", "distance_to_the_next_valence_band_eV": 0.04}, "structure": {"cell": {"a": 7.458, "b": 5.687, "c": 7.092, "beta": 98.12}, "sites": [["Cu", "4c", 0.25, 0.25, 0], ["P", "4e", 0, 0.0793, 0.25], ["O", "8f", 0.0271, 0.2327, 0.0764], ["O", "8f", 0.1772, 0.0626, 0.7942]], "relaxed_in": "r²SCAN", "starting_structure": "a calculated one from the Alexandria database"}, "ground_state": {"method": "r²SCAN", "program": "dft", "energy_above_hull_meV_per_atom": 73, "magnetic_order": "none"}, "notes_on_the_results": {"notes": ["The gap of these bands, 0.95 eV, is well under HSE06's with spin–orbit coupling, 2.24, but HSE06 can overstate the gaps of such compounds, so either may be the nearer."], "on_the_method": {"known_error": "We have no test on bands as narrow as its electrons' and holes', whose masses depend strongly on the functional, and whose real carriers often hop as small polarons."}}, "run_times": {"this_property": ["r²SCAN single point with band energies, 5 runs (12 atoms, 192 k-points): from 6 s (bands at 105 k-points) to 9 s (bands at 141 k-points) on 16 vCPUs, summing to 36 s.", "r²SCAN single point with band energies (12 atoms, 192 k-points, bands at 1 k-point): 6 s on 4 vCPUs (AMD EPYC).", "BoltzTraP2, band interpolation and Boltzmann transport (12 atoms, 6 bands, 502 irreducible k-points): 8 s on 4 vCPUs (AMD EPYC).", "Together these used 11 vCPU-minutes."]}}